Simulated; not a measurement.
{"property": "hyperfine couplings of a paramagnetic defect, as ESR and ENDOR would see them", "host": "silicon", "formula": "Si", "defect": "an interstitial Al", "symbol": "Al_i", "charge": 2, "spin_S": "1/2", "method": "Every coupling is calculated by DFT, and not measured, in the plane-wave PAW program VASP 6.6.1 (a patched build), with the tensors as in Szász, Hornos, Marsman and Gali (Phys. Rev. B 88, 075202). Each is under its method's name: the screened hybrid HSE06; DD-PBE0, an unscreened hybrid with a share of 1/ε∞ = 0.089 of exact exchange (with ε∞ from HSE06 in our DFT code); the meta-GGA r²SCAN; or the GGA PBEsol. With less exact exchange a trapped carrier tends to spread further. The cell has 216 sites, on r²SCAN's lattice from our DFT code, with the Γ point alone, a cutoff of 280 eV and the PAW files Al_GW and Si_GW. The starting structure and the spin came from an earlier search over sites, shapes and spins, in r²SCAN and HSE06 in our DFT code. HSE06 relaxed it at that spin, aiming at forces under 0.05 eV/Å. Each method was then made self-consistent at that one structure and spin, from HSE06's orbitals. To show the one k-point's error, which is probably smaller in the hybrids, PBEsol was also run on a 2×2×2 Monkhorst–Pack mesh. It leaves out the frozen core's polarisation at Al and Si. The calculation is scalar-relativistic, with no spin–orbit coupling, and so has no g shift and no orbital term. It has no vibrations either. Nuclear spins, moments and abundances are from EasySpin's table, after Stone (IAEA INDC(NDS)-0658 and 0650).", "lab_check": "For nuclei other than transition-metal guests' own, the method passed its check against 73 measured couplings of 45 centres: HSE06's median error in a coupling's size was 7%, with 65 within 30%. DD-PBE0's was 7%, r²SCAN's 10% and PBEsol's 19%. HSE06's median error in 16 measured quadrupole couplings' sizes was 8%, and 58 of 71 centres had the point group of their source's model. Signs weren't checked, and many of the measured values were read from abstracts or from others' tables. Another 8 measured centres have no finished calculation.", "known_error": "In tests in HSE06 on a few centres, the largest coupling of the atom with the most spin changed by up to 7% in a cell twice as large (5 centres, in SiC, AlN, Si₃N₄ and HfO₂), by up to 3% with a higher cutoff and finer grids (9 centres), and by under 1% when relaxed further (10). In the first two of those tests, weaker couplings changed by up to 11% and 6%. All of those were at the Γ point. For five more centres in smaller cells of InGaZnO₄, In₂O₃ and ZnO, three of them at a mean-value point, the higher cutoff and finer grids changed none by over 4%. In narrower gaps the spin reaches further, and the errors are larger: for Se⁺ in Si, in PBEsol, 512 sites on a mesh changed the nearest Si's coupling by about 20%, and a weaker one by over a factor of two. Each PAW file was tested on a few small radicals or free ions, against all-electron X2C in PySCF in the same functional, with the coupling's operator by our own code. Each isotope below has VASP's error in a for the worst test with s-like spin, and for the worst with pure p or d spin, whose a comes from polarisation alone, where there was such a test. Those errors are percentages of the all-electron HSE06 value, and a positive one lies on the side away from zero. With p or d spin, much of r²SCAN's and PBEsol's difference from HSE06 in a is this error in the core's treatment, so b and the atoms' spins compare the functionals more fairly. The field gradients weren't tested in that way. Quadrupole couplings of B, Zn, Ga, Ge and In may be somewhat off. Searching 47 defects again, with three times the random moves, found a state that was over 0.1 eV lower at 5 of their 154 stable charges (3%), all in oxides.", "definitions": "Couplings are for H = S·A·I, with the state's whole spin S, and include the sign of the isotope's magnetic moment. The isotropic part a is the contact term. The axial part b is half of the dipolar principal value of largest size, so an axial tensor has a + 2b along its axis and a − b across it. At g = 2, 28.0 MHz splits a line by 1 mT. Vzz is the electric field gradient's principal value of largest size, and η is |Vxx − Vyy|/|Vzz|. In the methods other than HSE06, b and Vzz are from the principal values whose axes lie nearest to HSE06's. An atom's spin is the net spin, in electrons, of all the space that is nearer to it than to any other atom, so a vacancy's is shared among its neighbours. The parts by angular momentum are those within its PAW sphere, which misses much of a diffuse orbital and can take in some of a neighbour's. Places are in Å from the defect's middle. They and the axes are in the Cartesian frame of the primitive cell below. A small v is a vacancy.", "notes": ["In PBEsol most of the spin has spread or moved to other atoms than HSE06's, as when the level falls in a band, so the values there aren't of the same state.", "In PBEsol a level is partly filled, or a filled one lies above an empty one, so there the state isn't a gapped ground state at this spin.", "The quadrupole coupling of Al may be somewhat too small, through its PAW file."], "structure_in_HSE06": {"in_words": "One Al lies between the sites, with 10 Si at 2.48 to 2.77 Å.", "atoms_as_element_x_y_z_spin": ["Al 0.00 0.00 0.00 0.22", "Si 1.43 -1.43 -1.43 0.03", "Si -1.43 -1.43 1.43 0.03", "Si 1.43 1.43 1.43 0.03", "Si -1.43 1.43 -1.43 0.03", "Si 0.00 -2.77 0.00 0.02", "Si 0.00 0.00 2.77 0.02", "Si 2.77 0.00 0.00 0.02", "Si -2.77 0.00 0.00 0.02", "Si 0.00 0.00 -2.77 0.02", "Si 0.00 2.77 0.00 0.02"]}, "spin_on_all_atoms_by_element": {"HSE06": {"Al": 0.22, "Si": 0.77}, "DD-PBE0": {"Al": 0.21, "Si": 0.79}, "r²SCAN": {"Al": 0.23, "Si": 0.77}, "PBEsol": {"Al": 0.0, "Si": 1.0}, "PBEsol on the mesh": {"Al": 0.19, "Si": 0.81}}, "isotopes": {"²⁷Al": {"I": "5/2", "γ/2π_MHz/T": 11.103, "Q_barn": 0.1466, "natural_abundance_percent": 100.0, "tests_on_radicals": {"with s-like spin": {"all_electron_a_in_HSE06_MHz": 640, "VASP's_error_percent": {"HSE06": -1, "r²SCAN": -5, "PBEsol": 0}}, "with pure p spin": {"all_electron_a_in_HSE06_MHz": -118, "VASP's_error_percent": {"HSE06": 4, "r²SCAN": 11, "PBEsol": -4}}, "VASP's_error_in_b_in_HSE06_percent": 0}}, "²⁹Si": {"I": "1/2", "γ/2π_MHz/T": -8.465, "natural_abundance_percent": 4.6832, "tests_on_radicals": {"with s-like spin": {"all_electron_a_in_HSE06_MHz": -416, "VASP's_error_percent": {"HSE06": 1, "r²SCAN": -5, "PBEsol": 2}}, "with pure p spin": {"all_electron_a_in_HSE06_MHz": -145, "VASP's_error_percent": {"HSE06": 3, "r²SCAN": -15, "PBEsol": 8}}, "VASP's_error_in_b_in_HSE06_percent": -1}}}, "about_the_shells": "No symmetry was imposed on the runs. The approximate point group has those of the crystal's operations that keep the nearby atoms within 0.07 Å (0.2 Å in a flexible network, if its bonds match), and the main spins and their couplings within 15%, in HSE06 or on a mesh if one was run. Spins and tensors are averaged over it, since the supercell and its k-point often have less symmetry than the defect. Where they split like nuclei by more than that, the group found is too low. A shell is the nuclei of one element that lie about as far from the defect's middle and whose principal values match within about 5% of the largest, by symmetry or by chance. Its values are their mean, and its place, neighbours and axis are those of one of them. Only the defect's own atoms, those with the most spin and the most strongly coupled are given, and none that lies nearly as close to the defect's image in the next cell. The values are for one frozen structure, whose spin can be gathered on fewer atoms than ESR finds. A real centre that hops or tunnels between like distortions shows their average, and one on another of the host's sites may differ.", "approximate_point_group": "Td", "shells": [{"nucleus": "²⁷Al", "count": 1, "role": "the defect's own and the one with the most spin in HSE06", "place_Å": "0.00 0.00 0.00", "neighbours": "10 Si at 2.48 to 2.77 Å", "spin_on_each_atom": {"HSE06": 0.225, "DD-PBE0": 0.207, "r²SCAN": 0.228, "PBEsol": 0.001, "PBEsol on the mesh": 0.188}, "spin_in_its_sphere_in_HSE06": {"s": 0.147, "p": 0.011, "d": 0.001}, "isotropic_a_MHz": {"HSE06": 1392, "DD-PBE0": 1263, "r²SCAN": 1260}, "axial_b_MHz": {"HSE06": 0.0, "DD-PBE0": 0.0, "r²SCAN": 0.0, "PBEsol": 0.0, "PBEsol on the mesh": 0.0}, "principal_values_in_HSE06_MHz": [1392, 1392, 1392], "quadrupole_coupling_eQVzz/h_MHz": {"HSE06": 0.0, "DD-PBE0": 0.0, "r²SCAN": 0.0, "PBEsol": 0.0, "PBEsol on the mesh": 0.0}}, {"nucleus": "²⁹Si", "count": 4, "place_Å": "-2.80 -2.80 2.80", "from_the_nearest_atom_with_the_most_spin_Å": 4.85, "neighbours": "4 Si at 2.35 to 2.36 Å", "spin_on_each_atom": {"HSE06": 0.052, "DD-PBE0": 0.05, "r²SCAN": 0.053, "PBEsol": 0.004, "PBEsol on the mesh": 0.045}, "spin_in_its_sphere_in_HSE06": {"s": 0.006, "p": 0.02}, "isotropic_a_MHz": {"HSE06": -55.2, "DD-PBE0": -52.6, "r²SCAN": -59.8, "PBEsol": -0.12, "PBEsol on the mesh": -48.9}, "axial_b_MHz": {"HSE06": -6.44, "DD-PBE0": -6.07, "r²SCAN": -6.21, "PBEsol": 0.1, "PBEsol on the mesh": -5.58}, "principal_values_in_HSE06_MHz": [-68.1, -48.7, -48.7], "axis_of_b_in_HSE06": "0.58 0.58 -0.58"}, {"nucleus": "²⁹Si", "count": 4, "place_Å": "-1.43 -1.43 1.43", "from_the_nearest_atom_with_the_most_spin_Å": 2.48, "neighbours": "4 Si at 2.36 to 2.43 Å and 1 Al at 2.48 Å", "spin_on_each_atom": {"HSE06": 0.025, "DD-PBE0": 0.026, "r²SCAN": 0.024, "PBEsol": 0.003, "PBEsol on the mesh": 0.028}, "spin_in_its_sphere_in_HSE06": {"s": 0.006, "p": -0.003, "d": 0.008}, "isotropic_a_MHz": {"HSE06": -57.5, "DD-PBE0": -56.6, "r²SCAN": -55.0, "PBEsol": 0.29, "PBEsol on the mesh": -47.6}, "axial_b_MHz": {"HSE06": 0.73, "DD-PBE0": 0.39, "r²SCAN": 1.11, "PBEsol": -0.12, "PBEsol on the mesh": -0.13}, "principal_values_in_HSE06_MHz": [-58.2, -58.2, -56.0], "axis_of_b_in_HSE06": "0.58 0.58 -0.58"}, {"nucleus": "²⁹Si", "count": 6, "place_Å": "-2.77 0.00 0.00", "from_the_nearest_atom_with_the_most_spin_Å": 2.77, "neighbours": "4 Si at 2.36 to 2.43 Å and 1 Al at 2.77 Å", "spin_on_each_atom": {"HSE06": 0.018, "DD-PBE0": 0.018, "r²SCAN": 0.016, "PBEsol": 0.003, "PBEsol on the mesh": 0.02}, "spin_in_its_sphere_in_HSE06": {"s": 0.003, "p": 0.002, "d": 0.002}, "isotropic_a_MHz": {"HSE06": -24.1, "DD-PBE0": -23.4, "r²SCAN": -23.2, "PBEsol": 0.2, "PBEsol on the mesh": -21.6}, "axial_b_MHz": {"HSE06": -1.04, "DD-PBE0": -1.04, "r²SCAN": -0.65, "PBEsol": -0.03, "PBEsol on the mesh": -1.26}, "principal_values_in_HSE06_MHz": [-26.2, -23.6, -22.7], "axis_of_b_in_HSE06": "1.00 0.00 0.00"}, {"nucleus": "²⁹Si", "count": 4, "place_Å": "-2.73 -2.73 -2.73", "from_the_nearest_atom_with_the_most_spin_Å": 4.73, "neighbours": "4 Si at 2.35 to 2.36 Å", "spin_on_each_atom": {"HSE06": 0.001, "DD-PBE0": 0.001, "r²SCAN": 0.001, "PBEsol": 0.004, "PBEsol on the mesh": 0.002}, "spin_in_its_sphere_in_HSE06": {"s": 0.001}, "isotropic_a_MHz": {"HSE06": -10.4, "DD-PBE0": -11.5, "r²SCAN": -11.9, "PBEsol": 0.17, "PBEsol on the mesh": -15.0}, "axial_b_MHz": {"HSE06": -0.21, "DD-PBE0": -0.2, "r²SCAN": -0.27, "PBEsol": 0.0, "PBEsol on the mesh": -0.13}, "principal_values_in_HSE06_MHz": [-10.9, -10.2, -10.2], "axis_of_b_in_HSE06": "0.58 0.58 0.58"}, {"nucleus": "²⁹Si", "count": 12, "place_Å": "-1.38 -4.10 -1.38", "from_the_nearest_atom_with_the_most_spin_Å": 4.54, "neighbours": "4 Si at 2.35 to 2.36 Å", "spin_on_each_atom": {"HSE06": 0.009, "DD-PBE0": 0.009, "r²SCAN": 0.009, "PBEsol": 0.004, "PBEsol on the mesh": 0.009}, "spin_in_its_sphere_in_HSE06": {"p": 0.003}, "isotropic_a_MHz": {"HSE06": -3.14, "DD-PBE0": -2.65, "r²SCAN": -3.15, "PBEsol": 0.1, "PBEsol on the mesh": -3.02}, "axial_b_MHz": {"HSE06": -0.96, "DD-PBE0": -0.94, "r²SCAN": -0.98, "PBEsol": 0.07, "PBEsol on the mesh": -0.85}, "principal_values_in_HSE06_MHz": [-5.07, -2.24, -2.12], "axis_of_b_in_HSE06": "0.68 0.27 0.68"}, {"nucleus": "²⁹Si", "count": 12, "place_Å": "-1.36 6.81 -6.81", "from_the_nearest_atom_with_the_most_spin_Å": 9.73, "neighbours": "4 Si at 2.35 to 2.36 Å", "spin_on_each_atom": {"HSE06": 0.004, "DD-PBE0": 0.004, "r²SCAN": 0.004, "PBEsol": 0.005, "PBEsol on the mesh": 0.003}, "spin_in_its_sphere_in_HSE06": {"p": 0.001}, "isotropic_a_MHz": {"HSE06": -2.4, "DD-PBE0": -2.47, "r²SCAN": -2.69, "PBEsol": 0.07, "PBEsol on the mesh": -2.82}, "axial_b_MHz": {"HSE06": -0.27, "DD-PBE0": -0.29, "r²SCAN": -0.31, "PBEsol": -0.03, "PBEsol on the mesh": -0.19}, "principal_values_in_HSE06_MHz": [-2.95, -2.18, -2.09], "axis_of_b_in_HSE06": "0.93 0.26 -0.26"}, {"nucleus": "²⁹Si", "count": 12, "place_Å": "-2.73 -5.46 5.46", "from_the_nearest_atom_with_the_most_spin_Å": 8.18, "neighbours": "4 Si at 2.35 to 2.36 Å", "spin_on_each_atom": {"HSE06": 0.003, "DD-PBE0": 0.003, "r²SCAN": 0.003, "PBEsol": 0.005, "PBEsol on the mesh": 0.003}, "isotropic_a_MHz": {"HSE06": -2.46, "DD-PBE0": -2.5, "r²SCAN": -2.37, "PBEsol": 0.08, "PBEsol on the mesh": -0.34}, "axial_b_MHz": {"HSE06": -0.15, "DD-PBE0": -0.15, "r²SCAN": -0.16, "PBEsol": 0.05, "PBEsol on the mesh": -0.13}, "principal_values_in_HSE06_MHz": [-2.76, -2.42, -2.19], "axis_of_b_in_HSE06": "0.93 0.27 -0.27"}], "agreement_between_methods": {"about": "Each is against HSE06. The overlap is 1 − Σ|s − s′|/Σ(|s| + |s′|) over all atoms, and is 1 where their spins are the same. The counts and the mean are over the shells above that have a principal value of 5 MHz or more in HSE06, and the mean is of the changes' sizes, in the principal value whose axis lies nearest to that of HSE06's largest.", "DD-PBE0": {"overlap_of_the_atoms'_spins": 0.97, "shells_with_the_same_sign_of_a": "6 of 6", "same_strongest_shell": true, "mean_change_in_the_largest_principal_value_percent": 7}, "r²SCAN": {"overlap_of_the_atoms'_spins": 0.98, "shells_with_the_same_sign_of_a": "6 of 6", "same_strongest_shell": true, "mean_change_in_the_largest_principal_value_percent": 7}, "PBEsol": {"overlap_of_the_atoms'_spins": 0.34, "shells_with_the_same_sign_of_a": "2 of 6", "same_strongest_shell": true, "mean_change_in_the_largest_principal_value_percent": 101}}, "host_crystal": {"space_group": "Fd-3m", "primitive_cell_Å": ["0.0000 2.7221 -2.7221", "-2.7221 -2.7221 0.0000", "0.0000 2.7221 2.7221"], "supercell_matrix": [[-3, -6, -3], [-3, 0, 3], [-3, 0, -3]], "nearest_image_Å": 16.3}, "run_times": ["a rough start in PBEsol or PBEsol+U, an HSE06 relaxation, and the couplings in HSE06 and then in the three other methods, and in PBEsol on a mesh, in VASP (217 atoms): 3,270 s on 32 vCPUs (Intel Xeon)."]}